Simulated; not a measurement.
{"formula": "C23H18Ag2N12", "space_group": "P1", "property": "spin–orbit splittings at the band edges", "method": {"name": "r²SCAN with spin–orbit coupling", "program": "dft", "known_error": "In our tests on 11 semiconductors with no atom heavier than tellurium, r²SCAN's split-off energies were typically 5% under the measured ones (in Carrier and Wei, arXiv:cond-mat/0403409), while its gaps are usually too narrow, and its spin splittings have had only one test against measurement (Sakano et al., arXiv:1205.3005)."}, "notes": ["The bands, and so the gap, were made self-consistent with spin–orbit coupling, with no atom moved.", "Coordinates of k are in the reciprocal axes of the conventional cell.", "The remaining notes are on the crystal's structure and ground state.", "The gap in r²SCAN+rVV10 is typically 20 to 30% too narrow, by our tests."], "values": {"r²SCAN_gap_without_the_coupling_eV": 2.53, "r²SCAN_gap_with_the_coupling_eV": 2.52, "valence_top_at": "zone-boundary point k = (0, 0, 0.5)", "conduction_bottom_at": "Γ", "valence_spin_splitting_meV": 0, "valence_spin_splitting_coefficient_α_eV_Å": "under 0.05", "conduction_spin_splitting_meV": 0, "conduction_spin_splitting_coefficient_α_eV_Å": "under 0.05"}, "structure": {"cell": {"a": 7.672, "b": 8.268, "c": 10.307, "alpha": 105.32, "beta": 94.55, "gamma": 90.81}, "sites": [["Ag", "1a", 0.0104, -0.0051, -0.0057], ["Ag", "1a", 0.1789, 0.1987, 0.6596], ["C", "1a", 0.2102, 0.3764, 0.0049], ["C", "1a", 0.224, 0.6589, 0.9821], ["C", "1a", 0.2536, 0.3431, 0.3728], ["C", "1a", 0.3073, 0.5232, 0.0126], ["C", "1a", 0.3173, 0.1695, 0.3514], ["C", "1a", 0.3744, 0.9424, 0.4343], ["C", "1a", 0.3883, 0.0843, 0.2322], ["C", "1a", 0.4497, 0.8632, 0.3172], ["C", "1a", 0.4396, 0.0065, 0.8302], ["C", "1a", 0.4879, 0.5321, 0.05], ["C", "1a", 0.5725, 0.3812, 0.7325], ["C", "1a", 0.5798, 0.2297, 0.784], ["C", "1a", 0.5956, 0.9604, 0.885], ["C", "1a", 0.7025, 0.6698, 0.5986], ["C", "1a", 0.7373, 0.1785, 0.8356], ["C", "1a", 0.7451, 0.345, 0.3278], ["C", "1a", 0.8027, 0.1269, 0.4181], ["C", "1a", 0.8232, 0.2629, 0.213], ["C", "1a", 0.8764, 0.0388, 0.3011], ["C", "1a", 0.8819, 0.6744, 0.6396], ["C", "1a", 0.939, 0.8653, 0.283], ["C", "1a", 0.9641, 0.5366, 0.6673], ["C", "1a", 0.9793, 0.8215, 0.6495], ["N", "1a", 0.0348, 0.4232, 0.6914], ["N", "1a", 0.0556, 0.9459, 0.6551], ["N", "1a", 0.1315, 0.2534, 1], ["N", "1a", 0.1529, 0.7709, 0.9559], ["N", "1a", 0.309, 0.0948, 0.4515], ["N", "1a", 0.4318, 0.1401, 0.7801], ["N", "1a", 0.4555, 0.9334, 0.2148], ["N", "1a", 0.5545, 0.67, 0.5643], ["N", "1a", 0.6375, 0.5377, 0.0805], ["N", "1a", 0.7362, 0.2773, 0.4312], ["N", "1a", 0.7453, 0.0457, 0.8855], ["N", "1a", 0.8878, 0.1108, 0.1999], ["H", "1a", -0.039, 0.8349, 0.3795], ["H", "1a", 0.2298, 0.3759, 0.2774], ["H", "1a", 0.1335, 0.3556, 0.4242], ["H", "1a", 0.3664, 0.8821, 0.5151], ["H", "1a", 0.3185, 0.9358, 0.8262], ["H", "1a", 0.351, 0.4331, 0.4377], ["H", "1a", 0.391, 0.142, 0.1491], ["H", "1a", 0.441, 0.4303, 0.7356], ["H", "1a", 0.5057, 0.741, 0.3058], ["H", "1a", 0.6011, 0.8549, 0.929], ["H", "1a", 0.6655, 0.4783, 0.7927], ["H", "1a", 0.6062, 0.3515, 0.6277], ["H", "1a", 0.6894, 0.467, 0.3367], ["H", "1a", 0.7971, 0.0722, 0.5028], ["H", "1a", 0.8418, 0.775, 0.2182], ["H", "1a", 0.8591, 0.2478, 0.8372], ["H", "1a", 0.8342, 0.3203, 0.1308], ["H", "1a", 1.0601, 0.851, 0.2327]], "relaxed_in": "r²SCAN+rVV10", "starting_structure": "a measured one from the Crystallography Open Database"}, "ground_state": {"method": "r²SCAN+rVV10", "program": "dft", "energy_above_hull_meV_per_atom": 310, "magnetic_order": "none"}, "notes_on_the_results": {"notes": ["Without the coupling, neither edge is a threefold level that lies clear of the other bands, so no split-off energy is given.", "Spins at the valence edge: the band's two branches lie within 1 meV of each other. Near the zone-boundary point k = (0, 0, 0.5) they have no splitting that is linear in k, or one with a coefficient under 0.05 eV Å. The fit gives about 0.016, which is too small to be resolved here.", "Spins at the conduction edge: the band's two branches lie within 1 meV of each other. Near Γ they have no splitting that is linear in k, or one with a coefficient under 0.05 eV Å."]}, "run_times": {"this_property": ["r²SCAN single point, 2 runs (55 atoms): 17 s (18 k-points) and 52 s (72 k-points) on 16 vCPUs (AMD EPYC).", "r²SCAN single point with band energies, 2 runs (55 atoms, 18 k-points): 24 s (bands at 23 k-points) and 50 s (bands at 77 k-points) on 16 vCPUs (AMD EPYC).", "r²SCAN+SOC single point with band energies (55 atoms, 18 k-points, with a search for the band edges over many further k-points): 3.2 min on 16 vCPUs (AMD EPYC).", "Together these used 89 vCPU-minutes."]}}